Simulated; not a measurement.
{"formula": "ZnAsF5", "space_group": "C2/c", "property": "refractive index and optical absorption", "method": {"name": "r²SCAN by independent particles, moved to HSE06's gap, without excitons, local fields, phonons or spin–orbit coupling", "program": "dft", "known_error": "In our tests on 54 crystals with direct gaps over 1.2 eV, it missed the refractive index measured below the gap by 3% on average, while Abbe numbers were about a quarter too high, and absorption near the edge was often only half the measured."}, "notes": ["Local fields, which are strong in a molecule or a molecular ion, would lower the index most along its bonds, and can halve the birefringence.", "The onsets rest on HSE06's gap, which is too narrow in such halides, and leave out excitons, which lower a real edge and so take back part of that error. In our tests on five, that gap lay from 1.5 eV under the measured edge of absorption to 0.3 above it.", "Coordinates of k are in the reciprocal axes of the conventional cell.", "The remaining notes are on the crystal's structure and ground state.", "The gap of a halide in r²SCAN is typically 25 to 35% too narrow, by our tests."], "caution": "The crystal's structure or ground state is in some doubt; see the notes after the results.", "structure": {"cell": {"a": 7.144, "b": 7.391, "c": 7.218, "beta": 102.6}, "sites": [["Zn", "4a", 0, 0, 0], ["As", "4e", 0, 0.441, 0.25], ["F", "4e", 0, 0.9152, 0.25], ["F", "8f", 0.1027, 0.2704, 0.1307], ["F", "8f", 0.2216, 0.4242, 0.4632]], "relaxed_in": "r²SCAN", "starting_structure": "a calculated one from the Alexandria database"}, "values": {"refractive_index_at_long_wavelengths": 1.58, "electronic_permittivity": 2.5, "refractive_index_at_589_nm": 1.6, "refractive_index_at_589_nm_by_polarisation": {"along b": 1.54, "at 33° from a": 1.6, "at 46° from c": 1.66}, "birefringence_at_long_wavelengths": 0.108, "birefringence_at_589_nm": 0.115, "abbe_number": 51, "onset_of_direct_absorption_at_1_per_μm_eV": 6.56, "onset_above_band_gap_eV": 0.03, "onset_of_direct_absorption_at_10_per_μm_eV": 6.64, "direct_absorption_at_589_nm_per_μm": 0, "efficiency_of_an_ideal_solar_cell_0.5_μm_thick_by_direct_absorption_percent": 0.0}, "ground_state": {"method": "r²SCAN", "program": "dft", "energy_above_hull_meV_per_atom": 96, "magnetic_order": "none"}, "notes_on_the_results": {"notes": ["Every transition is moved up by 1.26 eV, which makes the least direct gap 6.56 eV, as in HSE06. The band gap in HSE06 is 6.53 eV, and without phonons nothing is absorbed between the two.", "The transition across r²SCAN's least direct gap, at a point near k = (0.43, 0.53, 0.05), is weak: its Kane energy 2|p|²/m is 0.14 eV, as a mean over polarisations. The first transition at that point whose mean Kane energy is 1 eV or more lies 0.53 eV higher. But absorption is strong just above that gap, so the transition across the least direct gap doesn't describe the edge.", "Some polarisation reaches 1 per μm at 6.56 eV, and at 6.70 eV all of them do, a spread of 0.15 eV. The first polarisation lies perpendicular to the ab plane and the last along b, 90° apart.", "Up to 14 eV, the mean ε₂, smoothed by 0.1 eV, has peaks of 2.2 at 7.2 eV, 4.2 at 8.9 eV and 2.0 at 12.7 eV.", "The remaining notes are on the crystal's structure and ground state.", "The crystal's relaxation moved far from the starting structure."]}, "run_times": {"this_property": ["HSE06 single point with band energies (14 atoms, 45 k-points, bands at 9 k-points): 18 s on 16 vCPUs (AMD EPYC).", "r²SCAN single point with independent-particle optics (14 atoms, 96 k-points, 48-point k-mesh for the optics, 103 bands, k·p interpolation between the k-points): 48 s on 4 vCPUs (AMD EPYC).", "r²SCAN single point with independent-particle optics (14 atoms, 96 k-points, 1 k-point for the optics, 27 empty bands): 19 s on 4 vCPUs (AMD EPYC).", "Together these used 9.3 vCPU-minutes."]}}